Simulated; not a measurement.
{"step": "Mo(OH)Cl4* → MoOCl4* + H*", "face": "tetragonal MoSi₂(110)", "about": "Part of a network of reactions for the thermal atomic layer deposition of MoSi2 on itself. The slab was cut from the crystal at rev-vdW-DF2's lattice (a = 3.215, c = 7.867 Å), and is 6.8 Å thick, with its lowest 50% of atoms held and Mo and Si outermost. In rev-vdW-DF2 its surface energy is 8% above that of the lowest face that was tried, (112), at chemical potentials midway between those of the film's equilibria with its two neighbouring solids. In rev-vdW-DF2's tests of this slab with Cl, CO and an adatom, a finer k-mesh than the energies' moved an energy of adsorption by up to 0.005 eV (0.2%), a wider cell (where the site was the same) by 0.007 eV (0.3%), and more held layers by 0.04 eV (2.1%), where the percentages are of those energies' mean size. The film is taken to be this form of the crystal, though it may grow in another, or be amorphous.", "method": "Plane-wave PAW DFT in our DFT code. rev-vdW-DF2 made the structures and vibrations, from starts that learned potentials proposed, and r²SCAN+rVV10, optB88-vdW and RPBE are single points on those structures. optB88-vdW is close kin to rev-vdW-DF2, so their agreement shows little, and RPBE has no dispersion, so it binds large fragments too weakly. A star marks what is adsorbed. Each fragment is alone in its cell on a clean face, where a film that grows is crowded and rough. Energies are electronic, with no zero-point energy unless they say so. The slab is Mo28Si56, with its lowest 42 atoms held, in a cell of 1.25 nm² by 25 Å, with a dipole correction. Its k-mesh is 2×2 shifted for structures and 3×3 for energies, which are extrapolated from a Gaussian smearing of 0.2 eV. Each energy had a search for lower electronic states. rev-vdW-DF2's also tested for a magnet, and the other methods have spin only where it found one. Wavenumbers are with the slab held still, so by the reduced mass the stretch of a bond to one of its atoms is too low, by up to about half where that atom is much the lighter. Reactants and products are each at their lowest found, and apart, from runs that aren't among those timed here. For a metal complex that any cycle doses, a whole silane, H2, O2, O3 and N2O, that is only among the forms in which it lands from the gas. Atoms count as bonded within 1.22 times the sum of their covalent radii plus 0.1 Å, and hollows of different stacking aren't told apart.", "search": "The learned potential PET-MAD began 18 scans and 40 guesses with the bonds half made, and refined the lowest, which it also tried at 24 other places. Another learned potential climbed from 32 copies of the lowest tops. DFT tried 2 of the lowest paths, and a lower one may exist. Moves between sites and conformers are taken to be faster than the step. One calculator jumped between all these structures, which is the likely cause of any warning on its trajectory's energy.", "known_errors": ["Against 15 barriers of small molecules on Ru, Rh, Ir and NiAl, derived from measurements (three are those of functionals that match molecular beams, one of them RPBE), the mean absolute error was 0.41 eV (46% of the mean size) in rev-vdW-DF2, 0.50 (55%) in r²SCAN+rVV10, 0.35 (39%) in optB88-vdW and 0.16 (18%) in RPBE. On average rev-vdW-DF2 put the 7 from the gas 0.56 eV (77%) too low, the 5 splittings on the surface 0.29 eV (31%) too low and the 3 recombinations 0.28 eV (22%) too high. In rev-vdW-DF2, 29 differences between them of over 0.2 eV (0.87 on average) were 58% off, and 86% had the right sign. So rev-vdW-DF2 missed our pass mark (0.2 eV and 25%, with differences under 50% off and 85% right in sign). RPBE met it. Trends between faces are barely tested. No measured case had a halogen, a precursor or a large ligand, or was on Mo or a silicide.", "In all 26 whole reactions that were checked against tabulated enthalpies (of metal halides, carbonyls and RuO₄), all four methods put the way from the gaseous precursor to the film too far uphill, by a mean 1.6 to 1.9 eV a molecule (47% to 57% of the mean size). Their spread doesn't show this error, and how it's shared among the steps is unknown.", "A random 162 steps were searched again on PET-MAD alone, about three times as hard and from another seed. In rev-vdW-DF2 its top was over 0.1 eV lower (about 14% of a typical barrier) in 24, and that much higher in 11. Only 10 of the lower ones were converged saddles that lead to the products, and those were at most 0.5 eV lower.", "As a test of the program alone, VASP made r²SCAN+rVV10 single points on the same structures for 1099 steps of smaller fragments without spin. Its barriers differed from our DFT code's by a mean 0.004 eV (0.6% of their mean size), and by at most 0.03."], "outcome": "The top is a saddle that was converged on DFT's forces, with a negative curvature along its mode. DFT relaxations from its two sides gave the structures before and after it. Those could stop at 0.05 eV/Å, so either may be a shelf and no true minimum.", "top_above_the_reactants_eV": {"rev-vdW-DF2": 1.31, "r²SCAN+rVV10": 1.57, "optB88-vdW": 1.38, "RPBE": 1.34, "range": "0.26 eV, 19% of their mean size (0.26 eV without RPBE)"}, "reaction_energy_eV": {"rev-vdW-DF2": 0.07, "r²SCAN+rVV10": 0.3, "optB88-vdW": 0.05, "RPBE": 0.09, "range": "0.25 eV, 196% of their mean size (0.25 eV without RPBE)", "signs": "agree"}, "rates": {"about": "By transition-state theory, at kT/h over the highest in free energy of the top and the two sides, with no tunnelling, diffusion or count of equivalent paths. Where two fragments meet, a constant is per site, and is to be multiplied by both coverages. The adsorbate's atoms vibrate harmonically on a rigid slab, with imaginary modes and those under 50 cm⁻¹ raised to that, which understates the entropy of what is loosely bound.", "°C": [200, 300, 400], "forward": {"rev-vdW-DF2_zero_point_change_to_the_top_eV": -0.16, "rev-vdW-DF2_prefactor_over_the_top_at_300_°C_per_s": "5.4e+12", "log10_rate_constant_per_s": {"rev-vdW-DF2": [0.4, 2.6, 4.1], "r²SCAN+rVV10": [-2.3, 0.4, 2.2], "optB88-vdW": [-0.3, 2.0, 3.6], "RPBE": [0.1, 2.3, 3.9], "range": [2.7, 2.2, 1.9], "range_without_RPBE": [2.7, 2.2, 1.9]}}, "backward": {"rev-vdW-DF2_zero_point_change_to_the_top_eV": -0.02, "rev-vdW-DF2_prefactor_over_the_top_at_300_°C_per_s": "3.9e+12", "log10_rate_constant_per_s": {"rev-vdW-DF2": [-0.5, 1.8, 3.4], "r²SCAN+rVV10": [-0.7, 1.6, 3.2], "optB88-vdW": [-1.4, 1.1, 2.8], "RPBE": [-0.6, 1.7, 3.4], "range": [0.9, 0.7, 0.6], "range_without_RPBE": [0.9, 0.7, 0.6]}}}, "in_rev-vdW-DF2": {"apart": {"Mo(OH)Cl4*": "Mo to 2 Mo and 2 Si; Cl to 1 Mo and 1 Si (×2); Cl to 1 Mo; O to 1 Mo", "MoOCl4*": "Mo to 2 Mo and 2 Si; Cl to 1 Mo; Cl to 1 Mo and 1 Si (×2); O to 1 Mo", "H*": "H to 1 Mo"}, "along_the_path": {"before": {"eV_against_the_top_on_the_structures_mesh": -1.32, "parting_O6–H7_Å": 0.98, "bonded": "Mo to 2 Mo and 2 Si; Cl to 1 Mo and 1 Si (×2); Cl to 1 Mo; O to 1 Mo"}, "top": {"eV_against_the_top_on_the_structures_mesh": 0.0, "parting_O6–H7_Å": 1.34, "bonded": "Mo to 2 Mo and 2 Si; Cl to 1 Mo and 1 Si (×2); Cl to 1 Mo; O to 1 Mo; H to 1 Mo"}, "after": {"eV_against_the_top_on_the_structures_mesh": -0.72, "parting_O6–H7_Å": 2.17, "bonded": "Mo to 2 Mo and 2 Si; Cl to 1 Mo (×2); Cl to 1 Mo and 1 Si; O to 1 Mo; H to 1 Mo and 1 Si"}}, "at_the_top": {"bonds_to_the_slab_Å": {"Mo1–Si(s)": [2.54, 2.56], "Mo1–Mo(s)": [2.92, 3.22], "Cl2–Si(s)": [2.69], "Cl2–Mo(s)": [2.79], "Cl3–Si(s)": [2.71], "Cl3–Mo(s)": [2.78], "Cl5–Mo(s)": [2.46], "O6–Mo(s)": [2.13], "H7–Mo(s)": [1.84]}, "own_bonds_Å": {"Mo1–Cl2": 2.54, "Mo1–Cl3": 2.52, "Mo1–Cl4": 2.37, "Mo1–Cl5": 2.52, "Mo1–O6": 1.9}, "bader_charge_e": -1.4, "bader_charges_e": {"Mo1": 1.45, "Cl2": -0.52, "Cl3": -0.52, "Cl4": -0.5, "Cl5": -0.54, "O6": -0.9, "H7": 0.11}, "work_function_eV": {"clean": 4.45, "with_it": 5.79}, "d_band_centre_of_the_bonded_atoms_when_clean_eV": -0.11, "largest_move_of_a_slab_atom_Å": 0.11, "wavenumbers_cm-1": "1402i 62 74 81 113 114 147 149 163 169 184 204 216 222 229 273 344 401 457 595 1515", "structure_Å": "Mo1 0.00 0.00 2.08; Cl2 2.46 -0.58 2.36; Cl3 -2.48 0.38 2.35; Cl4 0.00 0.12 4.45; Cl5 -0.43 -2.45 2.46; O6 0.41 1.86 2.09; H7 0.08 2.99 1.46; Si(s) 1.29 -0.50 -0.07; Si(s) -1.34 0.02 -0.08; Mo(s) 0.40 1.97 -0.03; Mo(s) -0.44 -2.41 -0.01; Mo(s) 3.80 -0.95 -0.06; Mo(s) -3.84 0.51 -0.07"}}, "run_times": ["a search for a fragment's poses with the learned potential PET-MAD (91 atoms): 695 s on 16 vCPUs (AMD EPYC).", "a search for a step's saddles with the learned potential PET-MAD (91 atoms): 2,079 s on 16 vCPUs (Intel Xeon).", "rev-vdW-DF2 search for a saddle and its ends in our DFT code, with the learned potential PET-MAD choosing the steps (91 atoms): 2,019 s on 16 vCPUs (Intel Xeon).", "rev-vdW-DF2 relaxation of a slab in our DFT code (84 atoms): 23 s on 16 vCPUs (AMD EPYC).", "rev-vdW-DF2 single point on a slab in our DFT code, with a search for lower electronic states, 3 runs (84 to 91 atoms): 23 to 614 s each on 16 vCPUs (AMD EPYC, Intel Xeon).", "r²SCAN+rVV10 single point on a slab in our DFT code, with a search for lower electronic states, 2 runs (84 to 91 atoms): 89 to 155 s each on 16 vCPUs (AMD EPYC).", "optB88-vdW single point on a slab in our DFT code, with a search for lower electronic states, 2 runs (84 to 91 atoms): 34 to 132 s each on 16 vCPUs (AMD EPYC, Intel Xeon).", "RPBE single point on a slab in our DFT code, with a search for lower electronic states, 2 runs (84 to 91 atoms): 37 to 106 s each on 16 vCPUs (AMD EPYC, Intel Xeon).", "searches for saddles and their ends with a learned potential, and not DFT (91 atoms): 14 s on one shared H100.", "rev-vdW-DF2 force constants of an adsorbate by finite differences in our DFT code, 2 runs (91 atoms): 312 to 340 s each on 16 vCPUs (Intel Xeon)."]}